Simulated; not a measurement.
{"formula": "TmBe13", "space_group": "Fm-3c", "property": "optical response and colour of a metal", "method": {"name": "r²SCAN", "program": "our DFT code", "known_error": "In our tests on 21 metals, its reflectance near 633 nm missed the measured one by 4 percentage points in the median, but by 19 to 28 in copper, TiN and AuAl₂, and in an earlier test by 38 in VN."}, "notes": ["The spectrum is that of independent particles, without local fields or spin–orbit coupling. The free electrons' damping isn't calculated, but taken as 0.1 eV. The transitions between bands are smeared by 0.1 eV, and their lifetimes, which would smooth peaks and dips, are left out.", "A reflectance is a flat surface's at normal incidence, and the colour is that of its mirror reflection in daylight. They and ε are means over polarisations. The film is free-standing and has that mean ε, and the sunlight is AM1.5G. The sphere is far smaller than the wavelength, and a value for a range is a mean over photon energy.", "The 4f electrons of Tm are held in the core, so every transition from or to them is missing.", "The lowest plasmon is taken as the first energy at which ε₁ rises through zero with an ε₂ under 2, or under 5 if that zero is sharp. The strongest peak of energy loss can lie far higher. Over 8 eV ε₁ often grazes zero, so the plasmon can be many eV wide, and another zero could have counted. Its energy hasn't been tested against measurement.", "The remaining notes are on the crystal's structure and ground state.", "Tm is calculated as trivalent, with its 4f electrons held in the core, so their moment and levels are left out. Its PAW file is pslibrary's, regenerated with an added f projector that was set by agreement with VASP."], "values": {"unscreened_plasma_energy_of_free_electrons_eV": 4.25, "lowest_plasmon_eV": 17.88, "interband_onset_eV": null, "reflectance_percent": {"450 nm": 44, "550 nm": 49, "633 nm": 48, "650 nm": 48}, "permittivity_at_633_nm": {"ε1": 4.2, "ε2": 17}, "interband_ε2": {"0.5 eV": 55, "0.75 eV": 19, "1 eV": 13, "1.25 eV": 15, "1.5 eV": 14, "2 eV": 17, "3 eV": 14, "5 eV": 12}, "colour_CIELAB": {"L*": 75, "a*": -1, "b*": 4, "C*": 4}, "sunlight_absorbed_by_an_opaque_piece_percent": 46, "daylight_through_a_10_nm_film_percent": 27, "absorption_of_a_small_sphere_in_water_um2_per_um3": {"400 to 700 nm": 15, "700 to 1350 nm": 8.3}, "mean_interband_ε2_from_800_to_2500_nm": 18}, "structure": {"cell": {"a": 10.132}, "sites": [["Tm", "8a", 0.25, 0.25, 0.25], ["Be", "8b", 0, 0, 0], ["Be", "96i", 0, 0.1144, 0.1768]], "relaxed_in": "r²SCAN", "starting_structure": "a calculated one from the Materials Project"}, "ground_state": {"method": "r²SCAN", "program": "our DFT code", "energy_above_hull_meV_per_atom": 0, "magnetic_order_without_4f_moments": "none"}, "notes_on_the_results": {"notes": ["The mean ε₁ first rises through zero at 1.43 eV, but with an ε₂ of 14 that is too damped to count as a plasmon. The lowest zero that is sharp, or has little loss, is the plasmon at 17.88 eV.", "Up to 8 eV, the mean ε₂ of the transitions between bands has local peaks of 18 at 2.0 eV and 16 at 4.0 eV. It is already over 1 at 0.3 eV, the lowest energy that is looked at, so no onset is given. A clear window, in which it stays under 1 just above the plasmon, is looked for only where the plasmon lies under 5 eV.", "The absorption of a small sphere of it in water has no strong, clear peak between 0.5 and 5 eV, but rises to 46 μm² per μm³ by 5 eV. The sphere's plasmon needs ε₁ near −3.5 and a small ε₂."]}, "run_times": {"this_property": ["Our DFT code, r²SCAN single point with independent-particle optics (28 atoms, 6×6×6 k-mesh, 100 empty bands): 6.0 min on 4 vCPUs (AMD EPYC)."]}}